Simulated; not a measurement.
{"material": "amorphous Sc₀.₈Mg₀.₂O₁.₄ on GaN", "family": "amorphous insulators on GaN and silicon carbide", "design": {"channel": "GaN", "host": "Sc", "guest": "Mg", "share": 0.2, "nitrogen": 0}, "what": "one cell of amorphous Sc₀.₈Mg₀.₂O₁.₄", "formula": "Mg9Sc36O63", "method": "Quenched from the melt with the learned potential PET-MAD, which also gave the vibrations, and relaxed with its cell in r²SCAN (our DFT code). The gap with vibrations is from one snapshot, so its difference from the gap at rest is noisy. A gap is at Γ. It passes over one filled level for every 20 anions, and up to as many empty ones that are spread over fewer than ten atoms. Our DFT code is version 0.2.0, and VASP is version 6.6.1, in our patched build r10. PET-MAD gives forces in two ways, as the gradient of its energy and by a quicker direct prediction, which needn't agree with it. This cell was quenched with the gradient, and the glasses in the method's own check against measurements with the direct forces. The optical permittivity is from r²SCAN in VASP.", "check_against_measurements": {"summary": "Barriers for holes were compared with 18 photoemission values from three groups, mostly of simple oxides on GaN. A change of insulator within one group's values was 0.63 eV off, against 1.03 eV for predicting no change, but among the metal oxides alone it was hardly better than predicting no change. Barriers for electrons failed the same check (1.6 eV off, no better than no change), and oxynitrides, the interface's own dipole and the other properties are unchecked.", "properties": {"barrier for holes": {"bar": "missed, with an error in a change of 0.63 eV, where 0.5 was allowed and predicting no change gives 1.03", "least_change_taken_as_resolved": "0.65 eV"}}, "failed": {"barrier for electrons": "an error in a change of 1.63 eV, against a bar of 0.50 and 1.60 for predicting no change"}}, "known_limit": "Against 12 measured cases on GaN and SiC, ten of this method's conduction edges were within about 0.8 eV, as often high as low. MgO's was about 3 eV too low, and that of an oxide of Al and Ti 1.5 eV too high. So a change in the barrier for electrons between insulators was no better than predicting none.", "caveats": ["By our own rule, a cell is partly crystallised if its cations' strongest Bragg peak is over half a perfect crystal's. Glassy ones have 0.15 to 0.4 of it, and some lie between.", "The hybrid's gaps of these glasses can miss those of real films by about 2 eV either way. Silica's is 9.9 eV against a measured 8.9 (Afanas'ev and Stesmans, 2000), and MgO's barriers on GaN are 2.3 eV for holes and 0.1 for electrons, against a measured 1.2 and 2.8 (Supardan and colleagues, 2019)."], "quench_ps": 15.3, "partly_crystallised": false, "density_g_cm3": 3.555, "optical_permittivity_zz": 3.912, "gap_ev": {"r2scan": 4.395, "hse06": 5.49, "dielectric_dependent_pbe0": 6.289, "dielectric_dependent_pbe0_with_vibrations": 6.086}, "cations": {"Mg": {"anions_around": 5.0, "median_bond_angstrom": 2.061}, "Sc": {"anions_around": 5.667, "median_bond_angstrom": 2.091}}, "largest_force_left_ev_angstrom": 0.036, "structure_from_learned_potential": {"lattice_angstrom": [[11.011, 0.0, 0.0], [0.0, 11.011, 0.0], [0.0, 0.0, 11.011]], "sites_fractional": [["O", 0.5779, 0.3747, 0.7889], ["O", 0.8808, 0.0351, 0.6209], ["O", 0.488, 0.1659, 0.337], ["Sc", 0.193, 0.1767, 0.8305], ["O", 0.5767, 0.5813, 0.1543], ["O", 0.26, 0.1529, 0.3047], ["Sc", 0.7898, 0.588, 0.5218], ["Sc", 0.7241, 0.2839, 0.9349], ["Sc", 0.5261, 0.5401, 0.7162], ["O", 0.4377, 0.9255, 0.8198], ["Sc", 0.5234, 0.2782, 0.1855], ["O", 0.76, 0.7464, 0.1752], ["O", 0.2974, 0.9078, 0.3236], ["Sc", 0.7535, 0.0711, 0.7557], ["Sc", 0.5798, 0.5212, 0.9829], ["O", 0.186, 0.3521, 0.4405], ["Sc", 0.0144, 0.8545, 0.8602], ["Sc", 0.6833, 0.3253, 0.64], ["O", 0.7595, 0.4861, 0.9959], ["O", 0.4348, 0.6679, 0.4166], ["Mg", 0.3635, 0.2762, 0.3997], ["Sc", 0.2739, 0.0272, 0.461], ["Sc", 0.7554, 0.1367, 0.2074], ["Sc", 0.0047, 0.378, 0.039], ["O", 0.1228, 0.3188, 0.1871], ["O", 0.2241, 0.6924, 0.7407], ["Sc", 0.1073, 0.5222, 0.431], ["O", 0.566, 0.3429, 0.0157], ["O", 0.6056, 0.8527, 0.9939], ["O", 0.9581, 0.6214, 0.4411], ["Mg", 0.5985, 0.1122, 0.4694], ["O", 0.8133, 0.2633, 0.7673], ["O", 0.9517, 0.5252, 0.1468], ["O", 0.0994, 0.2182, 0.9753], ["Sc", 0.5454, 0.7616, 0.1448], ["O", 0.9101, 0.2124, 0.3384], ["Mg", 0.5394, 0.5311, 0.3443], ["O", 0.2599, 0.9708, 0.6394], ["O", 0.9128, 0.7259, 0.9609], ["Mg", 0.5081, 0.0374, 0.972], ["O", 0.6433, 0.6335, 0.8428], ["O", 0.9689, 0.4576, 0.8611], ["O", 0.5835, 0.0993, 0.1382], ["Sc", 0.4378, 0.0705, 0.6749], ["Sc", 0.2298, 0.1638, 0.1205], ["Mg", 0.0672, 0.0282, 0.6442], ["Mg", 0.0565, 0.6668, 0.6392], ["O", 0.4137, 0.5265, 0.8942], ["O", 0.7143, 0.8884, 0.7319], ["O", 0.3653, 0.7526, 0.1444], ["Sc", 0.2391, 0.5363, 0.8502], ["O", 0.6122, 0.1344, 0.6535], ["Sc", 0.9665, 0.3615, 0.7008], ["Sc", 0.4553, 0.0114, 0.2548], ["O", 0.4835, 0.7253, 0.6607], ["O", 0.1023, 0.4875, 0.6271], ["O", 0.3453, 0.2009, 0.5662], ["Sc", 0.2385, 0.3496, 0.6218], ["O", 0.0921, 0.0728, 0.4669], ["O", 0.3804, 0.1529, 0.843], ["O", 0.0205, 0.8404, 0.6795], ["O", 0.169, 0.516, 0.0207], ["Sc", 0.2246, 0.8871, 0.119], ["Mg", 0.5366, 0.8103, 0.4828], ["O", 0.6394, 0.5053, 0.5887], ["O", 0.6594, 0.1199, 0.9052], ["O", 0.4706, 0.9796, 0.5092], ["O", 0.1797, 0.6972, 0.479], ["O", 0.3642, 0.4926, 0.6269], ["Sc", 0.2665, 0.8725, 0.7912], ["O", 0.8561, 0.3994, 0.5575], ["Mg", 0.0368, 0.7731, 0.3795], ["Sc", 0.8451, 0.849, 0.6051], ["O", 0.1302, 0.0014, 0.8349], ["O", 0.1586, 0.7955, 0.9664], ["Sc", 0.97, 0.0858, 0.0276], ["O", 0.0933, 0.2261, 0.6852], ["O", 0.732, 0.0425, 0.3693], ["O", 0.8703, 0.6529, 0.6841], ["Sc", 0.7878, 0.8638, 0.0288], ["Sc", 0.3306, 0.6608, 0.5826], ["O", 0.2014, 0.5605, 0.279], ["O", 0.1061, 0.0274, 0.1277], ["Sc", 0.2927, 0.7197, 0.3098], ["O", 0.2562, 0.3589, 0.8113], ["Sc", 0.8364, 0.591, 0.8582], ["O", 0.3567, 0.0194, 0.0901], ["O", 0.4215, 0.4057, 0.2873], ["O", 0.5667, 0.8635, 0.2919], ["O", 0.843, 0.987, 0.146], ["O", 0.9128, 0.8829, 0.4234], ["Sc", 0.5774, 0.8055, 0.8039], ["Sc", 0.4257, 0.3213, 0.8938], ["Sc", 0.7742, 0.5601, 0.1761], ["Sc", 0.0948, 0.2209, 0.352], ["O", 0.6987, 0.3135, 0.2233], ["Mg", 0.9037, 0.0615, 0.4437], ["O", 0.7143, 0.7668, 0.4866], ["Sc", 0.7574, 0.8647, 0.3261], ["O", 0.727, 0.5252, 0.3507], ["O", 0.8679, 0.2372, 0.0521], ["O", 0.35, 0.2955, 0.0718], ["Sc", 0.2659, 0.4347, 0.1696], ["Sc", 0.0648, 0.6575, 0.0864], ["O", 0.1097, 0.7724, 0.2176], ["Sc", 0.7864, 0.3466, 0.3825], ["O", 0.6548, 0.281, 0.4708], ["O", 0.8871, 0.9737, 0.9068]]}, "structure_after_r2scan": {"lattice_angstrom": [[10.908, -0.017, -0.175], [-0.017, 11.034, 0.306], [-0.175, 0.306, 11.051]], "sites_fractional": [["O", 0.5839, 0.3737, 0.7874], ["O", 0.8837, 0.0335, 0.6243], ["O", 0.4858, 0.1649, 0.3336], ["Sc", 0.1916, 0.177, 0.8351], ["O", 0.5874, 0.582, 0.1305], ["O", 0.2559, 0.1554, 0.3083], ["Sc", 0.7899, 0.5903, 0.5144], ["Sc", 0.7209, 0.2786, 0.9293], ["Sc", 0.5278, 0.5414, 0.7117], ["O", 0.4357, 0.9232, 0.819], ["Sc", 0.5233, 0.2862, 0.1881], ["O", 0.7626, 0.7469, 0.1833], ["O", 0.3023, 0.9071, 0.3217], ["Sc", 0.7611, 0.0676, 0.7598], ["Sc", 0.5901, 0.5163, 0.9726], ["O", 0.1842, 0.3578, 0.4352], ["Sc", 0.0142, 0.8601, 0.8676], ["Sc", 0.6792, 0.323, 0.6394], ["O", 0.7722, 0.4771, 0.9872], ["O", 0.432, 0.6661, 0.4236], ["Mg", 0.3653, 0.2719, 0.4009], ["Sc", 0.2751, 0.0203, 0.4551], ["Sc", 0.7575, 0.1427, 0.2086], ["Sc", 0.9956, 0.3815, 0.0376], ["O", 0.1181, 0.3167, 0.1837], ["O", 0.2248, 0.6841, 0.7402], ["Sc", 0.1003, 0.5273, 0.426], ["O", 0.5691, 0.3378, 0.0132], ["O", 0.6062, 0.8483, 0.9943], ["O", 0.9478, 0.6195, 0.4175], ["Mg", 0.5991, 0.1136, 0.471], ["O", 0.817, 0.2611, 0.7692], ["O", 0.9523, 0.5232, 0.1471], ["O", 0.0939, 0.2207, 0.9727], ["Sc", 0.5478, 0.7553, 0.1468], ["O", 0.9067, 0.217, 0.3445], ["Mg", 0.5369, 0.5096, 0.4031], ["O", 0.2605, 0.9629, 0.6347], ["O", 0.9086, 0.7288, 0.9611], ["Mg", 0.5064, 0.0393, 0.9697], ["O", 0.65, 0.632, 0.8323], ["O", 0.9811, 0.4647, 0.855], ["O", 0.5849, 0.1073, 0.1386], ["Sc", 0.4367, 0.0689, 0.6758], ["Sc", 0.2265, 0.1674, 0.1239], ["Mg", 0.0737, 0.0293, 0.6445], ["Mg", 0.0592, 0.6658, 0.6452], ["O", 0.4177, 0.5216, 0.8844], ["O", 0.719, 0.8854, 0.7377], ["O", 0.3656, 0.7535, 0.1463], ["Sc", 0.2357, 0.5299, 0.8544], ["O", 0.6146, 0.134, 0.6536], ["Sc", 0.9682, 0.3633, 0.7021], ["Sc", 0.4628, 0.0124, 0.2517], ["O", 0.4801, 0.7267, 0.6621], ["O", 0.0993, 0.4874, 0.6174], ["O", 0.3455, 0.2023, 0.5685], ["Sc", 0.239, 0.3496, 0.6178], ["O", 0.0925, 0.0715, 0.4666], ["O", 0.3841, 0.1538, 0.8437], ["O", 0.0236, 0.8363, 0.6915], ["O", 0.1732, 0.5155, 0.0237], ["Sc", 0.2268, 0.8904, 0.1133], ["Mg", 0.5349, 0.8107, 0.4826], ["O", 0.6266, 0.5078, 0.5737], ["O", 0.6628, 0.1123, 0.9046], ["O", 0.4718, 0.98, 0.5118], ["O", 0.1738, 0.6974, 0.4733], ["O", 0.366, 0.4911, 0.6196], ["Sc", 0.2634, 0.8646, 0.7895], ["O", 0.8475, 0.3999, 0.5599], ["Mg", 0.0323, 0.7779, 0.3719], ["Sc", 0.8447, 0.8465, 0.6097], ["O", 0.1375, 0.0017, 0.8301], ["O", 0.1627, 0.7941, 0.9663], ["Sc", 0.9639, 0.0891, 0.033], ["O", 0.094, 0.2278, 0.6826], ["O", 0.7303, 0.0446, 0.3724], ["O", 0.8738, 0.65, 0.6743], ["Sc", 0.7887, 0.8633, 0.0335], ["Sc", 0.3261, 0.6616, 0.5828], ["O", 0.1915, 0.5667, 0.2663], ["O", 0.1069, 0.0269, 0.1269], ["Sc", 0.2925, 0.7208, 0.309], ["O", 0.254, 0.358, 0.8091], ["Sc", 0.8424, 0.5947, 0.8564], ["O", 0.3561, 0.026, 0.09], ["O", 0.4229, 0.4097, 0.2943], ["O", 0.5681, 0.861, 0.2908], ["O", 0.8384, 0.9873, 0.1521], ["O", 0.914, 0.8824, 0.4309], ["Sc", 0.5771, 0.8046, 0.8047], ["Sc", 0.4251, 0.321, 0.8946], ["Sc", 0.7732, 0.5602, 0.1793], ["Sc", 0.0928, 0.2253, 0.3539], ["O", 0.7012, 0.319, 0.224], ["Mg", 0.9047, 0.0603, 0.4472], ["O", 0.7134, 0.7676, 0.4895], ["Sc", 0.7574, 0.8685, 0.3259], ["O", 0.7195, 0.5239, 0.3506], ["O", 0.8638, 0.2377, 0.0574], ["O", 0.3494, 0.3021, 0.0757], ["Sc", 0.2643, 0.4334, 0.1763], ["Sc", 0.0772, 0.6505, 0.1009], ["O", 0.1099, 0.7808, 0.2161], ["Sc", 0.7811, 0.3471, 0.3859], ["O", 0.6377, 0.2915, 0.4685], ["O", 0.889, 0.9804, 0.9114]]}, "run_times": ["r²SCAN and HSE06 on the channel's crystal in our DFT code (4 atoms): 11 s on 16 vCPUs (Intel Xeon).", "melt and quench of the insulator on the channel with PET-MAD, 10 runs (297 atoms): 1,255 to 1,666 s each on 16 vCPUs (AMD EPYC, Intel Xeon).", "r²SCAN relaxation of the stack in our DFT code, 10 runs (387 atoms): 431 to 1,606 s each on 16 vCPUs (Intel Xeon).", "melt, quench and vibrations of the glass with PET-MAD, on its energy's gradient, 6 runs (108 atoms): 2,770 to 3,437 s each on 4 vCPUs (AMD EPYC).", "r²SCAN relaxation of the glass in our DFT code, 6 runs (108 atoms): 99 to 221 s each on 16 vCPUs (AMD EPYC, Intel Xeon).", "levels of the glass in our DFT code, once with HSE06 and twice with dielectric-dependent PBE0, 6 runs (108 atoms): 236 to 612 s each on 16 vCPUs (AMD EPYC, Intel Xeon)."]}